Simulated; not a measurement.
{"formula": "Ni7SbP2", "space_group": "I4/mmm", "property": "orbital make-up of the electronic states", "method": {"name": "r²SCAN, with Löwdin's projections of the states", "program": "our DFT code", "known_error": "In our tests on 61 crystals, our DFT code and VASP agreed within 0.05 eV on a centre and 1 point on a share nine times in ten, but another choice of orbitals often changes a share by 10 to 60% of itself, and typically moves a centre by 0.1 eV, or by 0.3 for an early metal's d and 0.7 for a metal's p."}, "notes": ["Our DFT code projects the states on free atoms' orbitals, made orthogonal by Löwdin's method, and our own script averages over energy, so counts and shares are approximate.", "A shell's centre is the mean energy of the middle 80% of its filled states, over all its element's atoms, and its marks are the means around their 10% and 90% points. Its count includes its share of the bonds, so a formally empty shell has one too.", "Energies are from the Fermi level, and states are counted down to −12 eV, or −17 for Sb 5s, Sb 5p and P 3p. A shell may have gaps between its marks, so its centre is a mean and needn't be a level. Weight in a distant band can pull a mark far out, and the centre too.", "Densities of states are of both spins, and are converged to about 5%, except beside narrow peaks and in dips. Those at the Fermi level are averaged over about 0.1 eV, so beside a steep edge they take in its tail.", "The rest of the states lies in shells that aren't named, such as most elements' outer s, or in no orbital, as between the atoms. Most metals' empty p shells aren't projected on, so their neighbours' counts and shares take in part of that weight.", "These states are calculated without spin–orbit coupling, which would split Sb 5p."], "structure": {"cell": {"a": 3.694, "c": 17.633}, "sites": [["Ni", "2a", 0, 0, 0], ["Ni", "4d", 0, 0.5, 0.25], ["Ni", "8g", 0, 0.5, 0.1057], ["Sb", "2b", 0, 0, 0.5], ["P", "4e", 0, 0, 0.1753]], "relaxed_in": "r²SCAN", "starting_structure": "a calculated one from the Alexandria database"}, "values": {"filled_shells": {"Ni 3d": {"electrons_per_atom": 8.9, "centre_eV": -2.33, "lower_mark_eV": -4.4, "upper_mark_eV": -1.0}, "Sb 5s": {"electrons_per_atom": 1.6, "centre_eV": -11.21, "lower_mark_eV": -12.5, "upper_mark_eV": -5.8}, "Sb 5p": {"electrons_per_atom": 3.7, "centre_eV": -5.37, "lower_mark_eV": -7.6, "upper_mark_eV": -2.2}, "P 3p": {"electrons_per_atom": 3.9, "centre_eV": -5.83, "lower_mark_eV": -7.5, "upper_mark_eV": -2.6}}, "states_at_the_fermi_level_per_eV_per_atom": 0.62, "mean_states_per_eV_per_atom_in_ranges_from_the_fermi_level": {"−1.5 to 0 eV": 1.01, "−0.3 to 0 eV": 0.6, "0 to 0.3 eV": 0.53, "0 to 1.5 eV": 0.46}, "shares_at_the_fermi_level_percent": {"Ni 3d": 74, "P 3p": 12, "Sb 5p": 5, "Sb 5s": 1, "the rest": 7}, "states_at_the_fermi_level_per_eV_per_atom_of_its_element": {"Ni 3d": 0.66, "Sb 5s": 0.062, "Sb 5p": 0.34, "P 3p": 0.37}}, "ground_state": {"method": "r²SCAN", "program": "our DFT code", "energy_above_hull_meV_per_atom": 13, "magnetic_order": "none"}, "notes_on_the_results": {"notes": ["Within 1.5 eV of the Fermi level the density of states, per eV and atom and averaged over about 0.1 eV, is highest (3.27) at the lower end of that range. Within 1.5 eV of the Fermi level it is lowest (0.30) at the upper end of that range."]}, "run_times": {"this_property": ["Our DFT code, r²SCAN single point with density of states (10 atoms, 10×10×10 k-mesh, 18×18×18 k-mesh for the density of states): 33 s on 16 vCPUs (AMD EPYC)."]}}